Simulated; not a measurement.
{"formula": "KNaGeO3", "space_group": "Pna2_1", "property": "Seebeck coefficient against doping and temperature", "of": {"carriers": "electrons"}, "method": {"name": "Boltzmann equation at a constant relaxation time, on r²SCAN's bands with spin–orbit coupling", "program": "The DFT code and BoltzTraP2 26.3.1", "known_error": "In our only tests with gaps over 1 eV in r²SCAN, on three oxides and TiCoSb, whose gaps reach 2.2 eV, it fell short of all 14 measured coefficients, typically by a third. Our checks add no k-points between the lines that a note describes, so a value can occasionally be off by several times what they show, above all where many bands cross near an edge, as in a supercell."}, "notes": ["Each mass is that of one parabolic band with as many electrons and the same conductivity or Seebeck coefficient.", "The values without an axis are for grains of all orientations side by side.", "While one sign of carrier conducts, the coefficient depends on how the relaxation time changes with energy, and not on its length. The second set of values has scattering in proportion to the density of states, which in doped crystals missed measurements by more, nearly always falling short, and sometimes had the wrong sign.", "The highest power factor is sought among the dopings of 10¹⁷ to 10²¹ per cm³ that give the coefficient the carriers' own sign, and leave the Fermi level within 0.5 eV of the gap.", "Doping only moves the Fermi level in the static crystal's bands, which is crude at 10²¹ per cm³. Phonon drag and polarons are left out, and whether the crystal can be so doped or so heated isn't calculated.", "The remaining notes are on the crystal's structure and ground state.", "The gap in r²SCAN is typically 20 to 30% too narrow, by our tests."], "structure": {"cell": {"a": 6.89, "b": 10.643, "c": 4.765}, "sites": [["K", "4a", 0.1153, 0.2351, 0], ["Na", "4a", 0.1221, 0.9175, 0.0165], ["Ge", "4a", 0.1296, 0.5501, 0.9772], ["O", "4a", 0.0839, 0.531, 0.6031], ["O", "4a", 0.1341, 0.7078, 0.0444], ["O", "4a", 0.1633, 0.9614, 0.5352]], "relaxed_in": "r²SCAN", "starting_structure": "a calculated one from the Materials Project"}, "values": {"net_doping_per_cm3": [1e+18, 1e+19, 1e+20, 1e+21], "seebeck_coefficient_microvolt_per_K": {"300 K": [-388, -199, -61, null], "600 K": [-478, -284, -114, null], "900 K": [-532, -336, -154, null]}, "seebeck_coefficient_with_scattering_by_density_of_states_microvolt_per_K": {"300 K": [-344, -159, -38, null], "600 K": [-431, -238, -78, null], "900 K": [-482, -287, -111, null]}, "seebeck_coefficient_by_axis_microvolt_per_K": {"a": {"300 K": [-388, -199, -61, null], "600 K": [-479, -284, -114, null], "900 K": [-532, -336, -154, null]}, "b": {"300 K": [null, null, -61, null], "600 K": [-478, -283, -113, null], "900 K": [-532, -335, -154, null]}, "c": {"300 K": [-388, -199, -61, null], "600 K": [-479, -284, -114, null], "900 K": [-532, -336, -155, null]}}, "conductivity_over_relaxation_time_1e18_per_ohm_m_s": {"300 K": [0.063, 0.62, 5.9, null], "600 K": [0.061, 0.61, 5.8, null], "900 K": [0.059, 0.59, 5.7, null]}, "conductivity_over_relaxation_time_by_axis_1e18_per_ohm_m_s": {"a": {"300 K": [0.063, 0.63, 5.9, null], "600 K": [0.061, 0.61, 5.9, null], "900 K": [0.059, 0.59, 5.7, null]}, "b": {"300 K": [null, null, 5.6, null], "600 K": [0.058, 0.58, 5.5, null], "900 K": [0.056, 0.56, 5.4, null]}, "c": {"300 K": [0.065, 0.65, 6.2, null], "600 K": [0.063, 0.63, 6.1, null], "900 K": [0.062, 0.61, 5.9, null]}}, "fermi_level_above_the_conduction_band_bottom_eV": {"300 K": [-0.05, 0.02, 0.17, null], "600 K": [-0.16, -0.03, 0.16, null], "900 K": [-0.29, -0.1, 0.13, null]}, "conductivity_mass_in_electron_masses": {"300 K": [0.45, 0.45, 0.48, null], "600 K": [0.46, 0.47, 0.48, null], "900 K": [0.48, 0.48, 0.49, null]}, "seebeck_mass_in_electron_masses": {"300 K": [0.44, 0.44, 0.45, null], "600 K": [0.45, 0.45, 0.45, null], "900 K": [0.45, 0.45, 0.46, null]}, "highest_power_factor_over_relaxation_time_1e10_W_per_m_K2_s": {"300 K": 2.7, "600 K": 7.6, "900 K": 14}, "doping_at_that_power_factor_per_cm3": {"300 K": 3e+19, "600 K": 7e+19, "900 K": 1e+20}, "seebeck_coefficient_at_that_power_factor_microvolt_per_K": {"300 K": -128, "600 K": -135, "900 K": -134}, "gap_of_these_bands_eV": 3.93}, "ground_state": {"method": "r²SCAN", "program": "dft", "energy_above_hull_meV_per_atom": 0, "magnetic_order": "none"}, "notes_on_the_results": {"notes": ["The bands have a gap of 3.93 eV, against a gap of 3.93 eV without spin–orbit coupling.", "Within 0.3 eV of their bottom, the conduction bands have minima at Γ (one valley).", "The sums count the calculated bands' states within 1.2 eV of the band edges, with BoltzTraP2's limit on the Fermi function's argument (fd._FD_XMAX) set to 60. For the second set, our script finds the mean squared velocity at each energy in bins of 0.005 meV, on up to eight randomly shifted k-meshes.", "BoltzTraP2 interpolated the bands from 254 k-points that symmetry leaves distinct, and misses further points near the edges by about 1 meV. The crystal's lattice planes lie up to 10.6 Å apart, so each k-point near a band edge was put on a line of 12 across the zone, at right angles to those planes. As a check, the sums were repeated with lines of half as many, and with a Fourier series that is smoother from one line to the next, each time with other random shifts. That changes the given tables of Seebeck coefficients and conductivities by 4% or less, with a coefficient's size taken as at least 86 μV/K and at most 500. Any that it changes by over 5%, or doesn't give, is null, as is an axis's coefficient wherever its conductivity is. So is any mass or power factor that rests on one, or itself changes by over 10%, or whose best doping isn't settled.", "A Seebeck coefficient is also null where the Fermi level would lie over 0.5 eV beyond the gap, which wasn't calculated."]}, "run_times": {"this_property": ["r²SCAN+SOC single point with band energies, 3 runs (24 atoms, 36 k-points): from 52 s (bands at 25 k-points) to 1.7 min (bands at 69 k-points) on 16 vCPUs (Intel Xeon), summing to 3.5 min.", "r²SCAN+SOC single point with band energies (24 atoms, 36 k-points, bands at 164 k-points): 5.4 min on 16 vCPUs (Intel Xeon).", "BoltzTraP2, band interpolation and Boltzmann transport, 3 runs (24 atoms, 38 bands): from 36 s to 43 s (both of those: 254 irreducible k-points) on 4 vCPUs (AMD EPYC), summing to 2.0 min.", "BoltzTraP2, band interpolation and search for valleys (24 atoms, 38 bands, 96 irreducible k-points): 3 s on 4 vCPUs (AMD EPYC).", "Together these used 2.5 vCPU-hours."]}}